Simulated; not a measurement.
{"formula": "Y4Bi2AsP", "space_group": "P2/m", "property": "relaxed structure and formation energy", "method": {"name": "r²SCAN+rVV10", "program": "dft"}, "notes": ["A learned potential took the relaxation's first steps, and DFT finished it. No distortion of lower symmetry was looked for, except any that an order of spins or orbitals brings, so the crystal may be unstable against one.", "The values with spin–orbit coupling rest on a further run, with no atom moved. All the others leave it out.", "The hull is built from a list of measured and predicted phases of these elements, in the same method. Most of those were relaxed by a learned potential and then loosely by DFT, which in a few left the potential's cell as it was.", "In our tests the cohesive energies of 22 transition metals missed by 0.4 eV per atom on average, and a compound carries its elements' errors in proportion.", "Without spin–orbit coupling, which lowers free atoms of Tl, Pb, Bi and Po, the cohesive energy is too high.", "The states at the Fermi level are averaged over about 0.1 eV.", "A label such as Y1 counts that element's sites, in the structure's order.", "Our list of phases has no other structure of this formula, so none was compared."], "values": {"formation_energy_eV_per_atom": -1.459, "energy_above_hull_meV_per_atom": 41, "cohesive_energy_eV_per_atom": 5.09, "band_gap_eV": 0.0, "states_at_fermi_level_per_eV_per_atom": 0.14, "unenhanced_sommerfeld_coefficient_mJ_per_K2_per_mol_of_atoms": 0.34, "density_g_per_cm3": 6.74, "volume_Å3_per_atom": 27.08, "magnetic_order": "none", "formation_energy_with_spin_orbit_eV_per_atom": -1.454, "band_gap_with_spin_orbit_eV": 0.0, "states_at_fermi_level_with_spin_orbit_per_eV_per_atom": 0.17, "dimensions_of_bonding": 3, "is_polar": false, "nearest_neighbours_Å": {"Y–P": 2.89, "Y–As": 2.92, "Y–Bi": 3.1}, "neighbours": {"Y1": "1 P at 2.89 Å, 2 As at 2.92 Å and 3 Bi (2 at 3.10 and 1 at 3.12 Å)", "Y2": "2 P at 2.89 Å, 1 As at 2.92 Å and 3 Bi (1 at 3.10 and 2 at 3.12 Å)", "Bi1": "6 Y at 3.12 Å [octahedron, angles 85 to 95°]", "Bi2": "6 Y at 3.10 Å [octahedron, angles 85 to 95°]", "As": "6 Y at 2.92 Å [AsY₆ octahedron, angles 86 to 94°]", "P": "6 Y at 2.89 Å [PY₆ octahedron, angles 86 to 94°]"}, "shortest_distances_of_other_pairs_Å": {"Y–Y": 3.95}, "lowest_mixture_of_other_formulas": [{"formula": "YBi", "space_group": "Fm-3m", "share_of_atoms": 0.5, "formation_energy_eV_per_atom": -1.141, "structure_is_from": "the Materials Project"}, {"formula": "YAs", "space_group": "Fm-3m", "share_of_atoms": 0.25, "formation_energy_eV_per_atom": -1.831, "structure_is_from": "the Materials Project"}, {"formula": "YP", "space_group": "Fm-3m", "share_of_atoms": 0.25, "formation_energy_eV_per_atom": -1.885, "structure_is_from": "the Materials Project"}], "energy_above_that_mixture_meV_per_atom": 41}, "structure": {"cell": {"a": 7.303, "b": 4.217, "c": 7.444, "beta": 109.07}, "sites": [["Y", "2m", 0.245, 0, 0.7256], ["Y", "2n", 0.2619, 0.5, 0.2762], ["Bi", "1a", 0, 0, 0], ["Bi", "1e", 0.5, 0.5, 0], ["As", "1f", 0, 0.5, 0.5], ["P", "1g", 0.5, 0, 0.5]], "relaxed_in": "r²SCAN+rVV10", "before_relaxation": {"source": "a calculated one from the Alexandria database", "space_group": "P2/m", "cell": {"a": 7.331, "b": 4.221, "c": 7.522, "beta": 108.85}, "sites": [["Y", "2m", 0.2447, 0, 0.723], ["Y", "2n", 0.2638, 0.5, 0.2794], ["Bi", "1a", 0, 0, 0], ["Bi", "1e", 0.5, 0.5, 0], ["As", "1f", 0, 0.5, 0.5], ["P", "1g", 0.5, 0, 0.5]]}}, "notes_on_the_results": {"notes": ["Through its 2 As and 1 P, Y1 shares edges with 3 Y, and corners with 9 Y (Y–P/As–Y 93 to 180°). Through its 1 As and 2 P, Y2 shares edges with 3 Y, and corners with 9 Y (Y–P/As–Y 93 to 180°). That count leaves out Bi.", "The formation energy is relative to hcp Y (ferromagnetic in r²SCAN+rVV10, unlike the real metal; the moments lower that metal by about 40 meV per Y atom), rhombohedral Bi, grey As and black P (measured enthalpies usually start from red P or else from white P, which lies higher).", "No lower state came from starting with parallel spins.", "Its electrons could fill whole bands, but these overlap the next by at least 1.24 eV."], "on_the_method": {"known_error": "On compounds with a large volume per atom in our tests, it missed measured formation enthalpies by 0.06 eV per atom and volumes by 1.7% on average. Its competing phases and elements may have used any of our builds. Put on one zero, their energies agreed within 0.13 meV per atom in nine of ten, but about one magnetic run in fifty ended in another state."}}, "run_times": {"relaxation_and_ground_state": ["The learned potential PET-MAD, first guess at the structure, which DFT may not use (8 atoms): 16 s on 4 vCPUs (AMD EPYC).", "r²SCAN+rVV10 single point, 2 runs (8 atoms): 8 s (144 k-points, light settings) and 12 s (48 k-points, spin-polarised) on 4 vCPUs (AMD EPYC).", "r²SCAN+rVV10 single point, 3 runs (8 atoms): from 8 s (144 k-points, spin-polarised, light settings) to 11 s (384 k-points) on 16 vCPUs (AMD EPYC), summing to 27 s.", "r²SCAN+rVV10 relaxation (8 atoms, 168 k-points, 5 steps): 12 s on 16 vCPUs (AMD EPYC).", "r²SCAN+rVV10 single point with band energies (8 atoms, 224 k-points, bands at 299 k-points): 11 s on 16 vCPUs (AMD EPYC).", "r²SCAN+rVV10 single point with density of states (8 atoms, 96 k-points, 768-point k-mesh for the density of states): 11 s on 16 vCPUs (AMD EPYC).", "r²SCAN+rVV10+SOC single point with density of states (8 atoms, 96 k-points, 768-point k-mesh for the density of states): 29 s on 16 vCPUs (AMD EPYC).", "Together these used 26 vCPU-minutes."]}}